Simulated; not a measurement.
{"formula": "Tl3YBi2S6", "space_group": "C2/m", "property": "band gap under pressure", "method": {"name": "r²SCAN+rVV10, from cells of slightly less and more volume with the shape and atoms relaxed, at 0 K", "program": "dft", "known_error": "In our tests of r²SCAN on nine mostly stiff crystals without moments, the gap's dE/d ln V was on average 1.0 eV from the measured one and its dE/dP 7 meV per GPa, though a soft crystal's error per GPa can be many times that."}, "notes": ["The slopes leave out spin–orbit coupling, which can change them.", "The remaining notes are on the crystal's structure and ground state.", "Without spin–orbit coupling, the gap in r²SCAN+rVV10 of a compound of Pb, Bi or Po can be far wider than the real one, as it is in PbTe and Bi₂Te₃.", "With spin–orbit coupling a gap in r²SCAN+rVV10 is usually too narrow, so it needn't be nearer the real one than the gap without."], "caution": "Some of these results are doubtful; see the notes after them.", "structure": {"cell": {"a": 7.045, "b": 12.206, "c": 7.747, "beta": 107.63}, "sites": [["Tl", "2a", 0, 0, 0], ["Tl", "4g", 0, 0.3327, 0], ["Y", "2d", 0, 0.5, 0.5], ["Bi", "4h", 0, 0.1665, 0.5], ["S", "4i", 0.2437, 0, 0.7078], ["S", "8j", 0.2315, 0.3372, 0.7071]], "relaxed_in": "r²SCAN+rVV10", "starting_structure": "a calculated one from the Alexandria database"}, "values": {"gap_slope_with_pressure_meV_per_GPa": -43.1, "gap_slope_with_log_volume_eV": 2.17, "least_direct_gap_slope_with_log_volume_eV": null, "hydrostatic_bulk_modulus_GPa": 50.3}, "ground_state": {"method": "r²SCAN+rVV10", "program": "dft", "energy_above_hull_meV_per_atom": 0, "band_gap_eV": 1.19, "band_gap_with_spin_orbit_eV": 0.86, "magnetic_order": "none"}, "notes_on_the_results": {"notes": ["With 2% less and more volume (steps of 0.02 in ln V), and the shape and atoms relaxed, the pressure changes by +1.05 and −0.96 GPa, which is a bulk modulus of 50.3 GPa. Each 1% of volume changes a by 0.31%, b by 0.31% and c by 0.38%, and the angles too.", "The r²SCAN+rVV10 gap changes by −46 meV when squeezed and by +41 meV when stretched, so dE/d ln V is 2.17 eV and dE/dP is −43.1 meV per GPa.", "The least direct gap changes by −43 meV when squeezed and by +32 meV when stretched. Those make no single slope. The squeezed side alone gives a dE/d ln V of 2.15 eV and the stretched side 1.62, and neither counts as a result."]}, "run_times": {"this_property": ["r²SCAN+rVV10 relaxation in a fixed cell, 7 runs (12 atoms, 135 k-points): from 8 s (3 steps) to 20 s (4 steps) on 16 vCPUs, summing to 1.8 min.", "r²SCAN+rVV10 single point with band energies (12 atoms, 40 k-points, bands at 26 k-points): 6 s on 16 vCPUs (Intel Xeon).", "r²SCAN+rVV10 single point with band energies, 2 runs (12 atoms, 30 k-points, bands at 26 k-points): 17 to 18 s each on 4 vCPUs (Intel Xeon).", "Together these used 32 vCPU-minutes."]}}